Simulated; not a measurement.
{"formula": "RhSi", "space_group": "P2_1/c", "property": "relaxed structure and ground state", "method": {"name": "PBEsol", "program": "dft", "in_general": "The crystal is relaxed with density functional theory in a plane-wave PAW code, using PBEsol, a GGA functional, with spin. DFT starts from a learned potential's guess (PET-MAD or PET-OMat) where that lies near the starting structure, and from the starting structure too where the guess goes far. A few collinear magnetic orders are tried wherever a moment survives, and the relaxation keeps the starting symmetry unless such an order lowers it. All this is at 0 K, for perfectly ordered crystals, without zero-point energy, spin–orbit coupling, a Hubbard U or long-range dispersion forces."}, "structure": {"cell": {"a": 4.571, "b": 4.57, "c": 5.532, "beta": 116.09}, "sites": [["Rh", "4e", 0.1995, 0.1458, 0.3861], ["Si", "4e", 0.2915, 0.648, 0.5654]], "relaxed_in": "PBEsol", "starting_structure": "a measured one from the Crystallography Open Database", "before_relaxation": {"space_group": "P2_1/c", "cell": {"a": 4.588, "b": 4.568, "c": 5.535, "beta": 115.92}, "sites": [["Rh", "4e", 0.1994, 0.1499, 0.3994], ["Si", "4e", 0.303, 0.638, 0.606]]}}, "values": {"volume_Å3_per_atom": 12.97, "density_g_per_cm3": 8.38, "formation_energy_eV_per_atom": -0.892, "band_gap_eV": 0.0, "magnetic_order": "none"}, "measured": ["Measured at an unlisted temperature: a = 4.588 Å, b = 4.568 Å, c = 5.535 Å and β = 115.92° (Schellenberg et al., Journal of the Less-Common Metals 109, 261, 1985; COD 1540903). The relaxed volume is 0.5% smaller. In the measured cell, the relaxed fractional coordinates put every atom within 0.22 Å of its measured place."], "notes_on_the_results": {"notes": ["Relaxed RhSi: space group P2_1/c, 8 atoms in the primitive cell, 12.97 Å³ per atom, 8.38 g/cm³", "Neighbours: Rh has 7 Si (6 at 2.40 to 2.56 and 1 at 2.90 Å) and 6 Rh at 2.80 to 2.95 Å. Si has 7 Rh (6 at 2.40 to 2.56 and 1 at 2.90 Å) and 2 Si at 2.68 and 2.79 Å.", "DFT ends in this structure both from the starting structure and from a learned potential's guess.", "Formation energy: −0.892 eV per atom, from fcc Rh (space group Fm-3m) and Si (space group Fd-3m).", "Magnetism: no moments. No lower state came from starting with parallel spins.", "Band gap (PBEsol): none, as the valence and conduction bands overlap, by at least 0.42 eV. The density of states at the Fermi level, averaged over about 0.1 eV, is 0.07 per eV per atom."]}, "run_times": {"this_calculation": ["PBEsol single point, 6 runs (8 atoms): from 5 s (336 k-points, light settings) to 13 s (864 k-points) on 4 vCPUs (AMD EPYC), summing to 47 s.", "PBEsol relaxation (8 atoms, 350 k-points, 7 steps): 8 s on 16 vCPUs (AMD EPYC).", "PBEsol relaxation (8 atoms, 150 k-points, 6 steps): 9 s on 4 vCPUs (AMD EPYC).", "PBEsol single point with band energies, 2 runs (8 atoms, 420 k-points): 7 s (bands at 574 k-points) and 66 s (bands at 1,983 k-points) on 16 vCPUs.", "PBEsol single point with band energies, 2 runs (8 atoms, 420 k-points): 9 s (bands at 28 k-points) and 9 s (bands at 11 k-points) on 4 vCPUs (AMD EPYC).", "Together these used 27 vCPU-minutes."]}}